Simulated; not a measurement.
{"material": "amorphous Si₀.₉Y₀.₁O₁.₉₅ on monolayer WS₂", "family": "amorphous insulators on monolayer channels", "design": {"channel": "WS2", "host": "Si", "guest": "Y", "share": 0.1, "nitrogen": 0}, "what": "one periodic stack of amorphous Si₀.₉Y₀.₁O₁.₉₅ and monolayer WS₂, with two interfaces", "formula": "W12Y4H8O86S24Si38", "method": "A stack is periodic, with one perfect trigonal prismatic sheet of 12 formula units between the two faces of a film of the insulator. The film was melted and quenched alone by the learned potential PET-MAD, with every mass set to 25 u, and four hydrogens on each face, which extra anions balance (two H₂O in an oxide). Restraints kept it within 21 Å, the anions apart, and each hydrogen on an anion near its face. That potential, with D3's dispersion, laid the sheet on the film and set the stack's height. Then r²SCAN+rVV10 relaxed its atoms for up to about eight steps at Γ, and r²SCAN at one other k-point lined up the sheet and the film's middle by the potentials at their atoms. The insulator's edges are medians over 6 cells of the glass alone, which PET-MAD quenched and r²SCAN relaxed. They are from PBE0 with 1/ε∞ of exact exchange, in one snapshot of PET-MAD's zero-point and 300 K vibrations. The sheet is cut from the 2H crystal, as r²SCAN+rVV10 relaxes that. Its edges are the free sheet's in HSE06, each moved as spin–orbit coupling moves r²SCAN's. The code is our DFT code, but for the crystal, the spin–orbit shifts and the glass's ε∞, which are VASP's.", "check_against_measurements": {"summary": "This method failed its check, against 20 barriers for holes by photoemission on MoS₂ and WS₂ of one or more layers. A change of insulator was 1.31 eV off (root mean square), where 0.5 was allowed and predicting no change gives 1.28. The values were 1.0 eV off, and the worst, one each of TiO₂ and ZnO, 2.5 eV. Three changes of channel on silica were 0.95 eV off, against 0.57. Six conduction edges by internal photoemission were from 0.4 eV too low to 1.4 eV too high. These figures are from before hydrogen was tethered to the anions in the melt. The channel's gap, which the barrier for electrons subtracts, is unchecked, as are the density, the permittivity and the bonds.", "properties": {}}, "caveats": ["The barriers rest on the dipoles of the film's faces, which the potential and the assumed amount of hydrogen set, and the standard errors leave that out. The potential feels no long-range field, and nothing keeps a film unpolarised. So a stack's barriers are for the film's middle, between faces whose own can differ by 2 eV. An insulator that is grown on a sheet may meet it quite differently, and its screening of the sheet's gap isn't included.", "A stack has a gap if r²SCAN gives it over 0.3 eV at its one k-point. The others are averaged in, and the mean is unsound if they are the majority.", "By our own rule, a cell is partly crystallised if its cations' strongest Bragg peak is over half a perfect crystal's. Glassy ones have 0.15 to 0.4 of it, and some lie between.", "The hybrid's gaps of these glasses can miss those of real films by about 2 eV either way. Silica's is 9.9 eV against a measured 8.9 (Afanas'ev and Stesmans, 2000).", "The quick quench leaves defects in some films, such as molecules of water, or silicon with under four anions."], "against_photoemission": "This very pair wasn't compared. In the check's SiO₂ on monolayer WS₂, the barrier for holes is 0.97 eV above one group's measured value. In the check's SiO₂ on multilayer WS₂, the insulator's conduction edge over the channel's valence edge is 0.59 eV above one group's measured value, and the barrier for holes is 0.85 eV above one group's measured value. This design may miss by another amount.", "this_stack": {"electron_barrier_ev": 1.725, "hole_barrier_ev": 5.035, "r2scan_gap_at_one_k_point_ev": 2.441}, "mean_of_all_stacks": {"electron_barrier_ev": 2.53, "hole_barrier_ev": 4.235, "percent_with_a_gap": 100.0}, "partly_crystallised": false, "strongest_bragg_peak_of_the_cations": 0.226, "closest_pair_across_without_hydrogen": {"atoms": "S–O", "angstrom": 2.72}, "hydrogens_on_no_anion": 0, "oxygens_with_two_or_more_hydrogens": 1, "silicons_with_under_four_anions": 0, "quench_ps": 14.1, "structure_from_learned_potential": {"lattice_angstrom": [[10.97, 0.0, 0.0], [-5.485, 9.5, 0.0], [0.0, 0.0, 28.943]], "sites_fractional": [["W", 0.1835, 0.6639, 0.0525], ["S", 0.8505, 0.3294, 0.9982], ["S", 0.8496, 0.3316, 0.1062], ["W", 0.3508, 0.9973, 0.0525], ["S", 0.0175, 0.6645, 0.9982], ["S", 0.0152, 0.663, 0.1057], ["W", 0.1835, 0.1646, 0.0526], ["S", 0.8501, 0.8312, 0.9983], ["S", 0.8487, 0.8287, 0.1063], ["W", 0.3506, 0.4977, 0.0523], ["S", 0.0163, 0.1647, 0.9993], ["S", 0.0167, 0.1641, 0.1067], ["W", 0.5164, 0.8304, 0.0524], ["S", 0.1829, 0.4968, 0.9987], ["S", 0.1845, 0.4978, 0.1062], ["W", 0.5169, 0.3302, 0.0517], ["S", 0.1838, 0.9977, 0.9989], ["S", 0.1827, 0.9969, 0.106], ["W", 0.6833, 0.6635, 0.052], ["S", 0.3491, 0.3301, 0.9984], ["S", 0.3518, 0.3318, 0.1062], ["W", 0.8498, 0.9967, 0.0527], ["S", 0.5166, 0.664, 0.9982], ["S", 0.5175, 0.6637, 0.1061], ["W", 0.6833, 0.1637, 0.0523], ["S", 0.3496, 0.8305, 0.9986], ["S", 0.3495, 0.8304, 0.1065], ["W", 0.85, 0.4962, 0.0515], ["S", 0.5164, 0.1631, 0.9981], ["S", 0.5171, 0.1653, 0.1062], ["W", 0.0157, 0.8302, 0.0522], ["S", 0.6833, 0.4972, 0.9975], ["S", 0.6843, 0.4964, 0.1046], ["W", 0.0164, 0.3308, 0.0529], ["S", 0.6838, 0.9969, 0.9986], ["S", 0.6833, 0.9971, 0.1065], ["O", 0.971, 0.9244, 0.3771], ["O", 0.1705, 0.0097, 0.5418], ["O", 0.6334, 0.3456, 0.5273], ["Si", 0.5958, 0.015, 0.6213], ["O", 0.1867, 0.7996, 0.6715], ["Si", 0.3933, 0.2638, 0.8303], ["O", 0.2136, 0.6451, 0.6047], ["O", 0.5357, 0.22, 0.4223], ["O", 0.6644, 0.7757, 0.2416], ["Si", 0.0474, 0.249, 0.735], ["O", 0.0364, 0.7255, 0.2322], ["O", 0.1413, 0.4127, 0.7532], ["O", 0.3656, 0.2471, 0.2776], ["O", 0.6692, 0.4079, 0.6497], ["O", 0.3309, 0.5949, 0.6963], ["O", 0.4526, 0.6452, 0.6155], ["Si", 0.5496, 0.0554, 0.3092], ["O", 0.8927, 0.2523, 0.4275], ["Si", 0.69, 0.2317, 0.5435], ["Si", 0.4902, 0.0881, 0.4562], ["Si", 0.4723, 0.3925, 0.3048], ["Si", 0.0708, 0.0096, 0.5818], ["Si", 0.2576, 0.3452, 0.4535], ["O", 0.9526, 0.6905, 0.4107], ["Si", 0.8608, 0.114, 0.5822], ["O", 0.2776, 0.1746, 0.7044], ["O", 0.874, 0.5299, 0.4848], ["Si", 0.5513, 0.0719, 0.7263], ["O", 0.6258, 0.1612, 0.5952], ["O", 0.0836, 0.2318, 0.6832], ["Si", 0.0844, 0.5414, 0.3159], ["Si", 0.9578, 0.5543, 0.2273], ["O", 0.3778, 0.7105, 0.534], ["O", 0.5619, 0.2243, 0.7301], ["O", 0.7906, 0.6787, 0.6571], ["Si", 0.0439, 0.8596, 0.4088], ["O", 0.1706, 0.1155, 0.6211], ["O", 0.9241, 0.2387, 0.618], ["O", 0.1983, 0.9088, 0.3869], ["O", 0.416, 0.9282, 0.3398], ["O", 0.0683, 0.5199, 0.6812], ["Si", 0.3779, 0.7213, 0.5888], ["O", 0.5552, 0.6435, 0.3875], ["O", 0.5402, 0.3668, 0.8022], ["Si", 0.7952, 0.2004, 0.7846], ["O", 0.542, 0.5517, 0.6884], ["O", 0.8069, 0.479, 0.2031], ["O", 0.1435, 0.9192, 0.7431], ["O", 0.9556, 0.5064, 0.2817], ["O", 0.3054, 0.1272, 0.795], ["O", 0.2266, 0.9647, 0.2977], ["Si", 0.2037, 0.0881, 0.7514], ["O", 0.4467, 0.8826, 0.6074], ["Si", 0.5493, 0.569, 0.4346], ["O", 0.6431, 0.1849, 0.3441], ["O", 0.1546, 0.3186, 0.4103], ["O", 0.9459, 0.1433, 0.3553], ["O", 0.2099, 0.1964, 0.4789], ["Si", 0.5834, 0.6039, 0.2289], ["O", 0.6436, 0.0638, 0.769], ["O", 0.0387, 0.0473, 0.9057], ["O", 0.5422, 0.3571, 0.3477], ["O", 0.9407, 0.9194, 0.8298], ["O", 0.1578, 0.7037, 0.3347], ["O", 0.5959, 0.1212, 0.501], ["O", 0.3686, 0.4522, 0.3195], ["Si", 0.7869, 0.4861, 0.5329], ["O", 0.4836, 0.0977, 0.267], ["Y", 0.4912, 0.7951, 0.3913], ["O", 0.8045, 0.1597, 0.5359], ["O", 0.96, 0.0547, 0.5627], ["O", 0.9649, 0.6086, 0.6233], ["Si", 0.6762, 0.529, 0.6816], ["O", 0.7715, 0.8803, 0.3217], ["Si", 0.1179, 0.6531, 0.6442], ["Si", 0.2273, 0.8392, 0.7258], ["Y", 0.7533, 0.0717, 0.462], ["Si", 0.365, 0.6289, 0.4854], ["O", 0.2839, 0.3146, 0.8418], ["Si", 0.8772, 0.6919, 0.6107], ["Si", 0.3326, 0.0918, 0.2634], ["O", 0.4349, 0.21, 0.877], ["O", 0.7188, 0.5032, 0.734], ["Si", 0.1866, 0.5534, 0.7231], ["Si", 0.6432, 0.8436, 0.2875], ["O", 0.7753, 0.4264, 0.3956], ["Si", 0.0063, 0.2868, 0.3871], ["O", 0.6932, 0.5713, 0.447], ["Si", 0.3668, 0.5703, 0.2866], ["O", 0.9865, 0.854, 0.6033], ["O", 0.745, 0.9367, 0.4067], ["O", 0.7666, 0.3337, 0.7889], ["O", 0.3278, 0.6901, 0.4411], ["O", 0.4831, 0.7282, 0.3083], ["O", 0.6369, 0.5721, 0.1836], ["O", 0.0506, 0.5027, 0.1971], ["Si", 0.2436, 0.8727, 0.3381], ["Si", 0.8243, 0.5524, 0.4334], ["O", 0.3212, 0.3828, 0.6433], ["O", 0.1942, 0.6887, 0.7497], ["Si", 0.217, 0.2267, 0.6617], ["Y", 0.8345, 0.3595, 0.6404], ["Si", 0.1985, 0.0466, 0.4877], ["Si", 0.6268, 0.2985, 0.3769], ["O", 0.5956, 0.513, 0.2731], ["O", 0.418, 0.4076, 0.4364], ["O", 0.2575, 0.4584, 0.4906], ["O", 0.211, 0.5466, 0.2848], ["O", 0.085, 0.1407, 0.7648], ["O", 0.7981, 0.6167, 0.563], ["O", 0.3351, 0.0356, 0.4747], ["O", 0.0375, 0.4234, 0.3557], ["Y", 0.0609, 0.1668, 0.8476], ["Si", 0.646, 0.3595, 0.7649], ["O", 0.6372, 0.989, 0.2865], ["Si", 0.4129, 0.5443, 0.6604], ["O", 0.5257, 0.6562, 0.4773], ["O", 0.3925, 0.9451, 0.731], ["O", 0.2629, 0.0486, 0.2125], ["O", 0.7177, 0.9817, 0.6053], ["O", 0.0649, 0.9249, 0.4601], ["O", 0.6117, 0.0614, 0.6756], ["O", 0.5351, 0.9846, 0.4318], ["O", 0.8881, 0.2186, 0.7368], ["O", 0.8398, 0.3918, 0.5635], ["O", 0.8797, 0.186, 0.8265], ["Si", 0.8593, 0.9743, 0.3656], ["O", 0.4153, 0.5638, 0.2342], ["H", 0.7443, 0.5204, 0.1975], ["H", 0.0693, 0.7857, 0.2056], ["H", 0.2971, 0.1217, 0.1896], ["H", 0.1343, 0.5151, 0.2121], ["H", 0.8461, 0.8623, 0.8185], ["H", 0.0994, 0.0454, 0.9293], ["H", 0.5276, 0.2218, 0.8789], ["H", 0.942, 0.9025, 0.8631]]}, "structure_after_r2scan": {"lattice_angstrom": [[10.97, 0.0, 0.0], [-5.485, 9.5, 0.0], [0.0, 0.0, 28.943]], "sites_fractional": [["W", 0.1881, 0.6575, 0.0487], ["S", 0.8551, 0.3232, 0.9943], ["S", 0.854, 0.3243, 0.103], ["W", 0.3553, 0.9904, 0.0486], ["S", 0.0218, 0.6576, 0.9943], ["S", 0.0202, 0.6566, 0.1026], ["W", 0.1879, 0.158, 0.0488], ["S", 0.8543, 0.824, 0.9943], ["S", 0.8535, 0.8223, 0.1031], ["W", 0.3551, 0.4908, 0.0486], ["S", 0.0206, 0.1585, 0.9951], ["S", 0.0211, 0.1572, 0.1033], ["W", 0.521, 0.8234, 0.0486], ["S", 0.1878, 0.4904, 0.9947], ["S", 0.1891, 0.4913, 0.1029], ["W", 0.5215, 0.3237, 0.0481], ["S", 0.1883, 0.9907, 0.995], ["S", 0.1876, 0.9902, 0.1025], ["W", 0.6878, 0.6566, 0.0485], ["S", 0.354, 0.3239, 0.9943], ["S", 0.3558, 0.3243, 0.1029], ["W", 0.8545, 0.9902, 0.0489], ["S", 0.5211, 0.657, 0.9943], ["S", 0.5219, 0.6572, 0.1028], ["W", 0.6884, 0.1574, 0.0486], ["S", 0.3547, 0.8237, 0.9944], ["S", 0.3548, 0.8239, 0.1031], ["W", 0.8544, 0.4899, 0.0481], ["S", 0.5218, 0.1567, 0.9942], ["S", 0.5216, 0.1577, 0.1028], ["W", 0.0202, 0.8233, 0.0485], ["S", 0.6878, 0.4903, 0.9937], ["S", 0.6885, 0.4894, 0.1017], ["W", 0.0211, 0.3244, 0.0492], ["S", 0.6883, 0.9903, 0.9945], ["S", 0.6876, 0.9903, 0.1029], ["O", 0.9682, 0.9281, 0.3795], ["O", 0.17, 0.0136, 0.5432], ["O", 0.6301, 0.3481, 0.53], ["Si", 0.5919, 0.0147, 0.6224], ["O", 0.1837, 0.7996, 0.6731], ["Si", 0.3933, 0.2662, 0.8307], ["O", 0.2115, 0.6429, 0.6073], ["O", 0.5352, 0.2241, 0.4229], ["O", 0.6643, 0.7802, 0.2424], ["Si", 0.0469, 0.2517, 0.737], ["O", 0.0332, 0.7216, 0.2318], ["O", 0.1356, 0.4146, 0.7565], ["O", 0.3664, 0.2511, 0.2794], ["O", 0.6696, 0.4114, 0.65], ["O", 0.326, 0.5895, 0.6979], ["O", 0.4519, 0.6474, 0.6176], ["Si", 0.5474, 0.0593, 0.3092], ["O", 0.8915, 0.2563, 0.4283], ["Si", 0.6876, 0.2336, 0.5451], ["Si", 0.4899, 0.093, 0.4568], ["Si", 0.4725, 0.3978, 0.3057], ["Si", 0.0694, 0.0114, 0.5832], ["Si", 0.2544, 0.3468, 0.4544], ["O", 0.9512, 0.6935, 0.4126], ["Si", 0.8568, 0.1129, 0.5833], ["O", 0.2765, 0.1748, 0.7056], ["O", 0.8706, 0.5285, 0.4859], ["Si", 0.5499, 0.0728, 0.7273], ["O", 0.6215, 0.1607, 0.5963], ["O", 0.0906, 0.245, 0.685], ["Si", 0.0835, 0.5448, 0.3162], ["Si", 0.952, 0.5499, 0.2276], ["O", 0.3746, 0.71, 0.536], ["O", 0.5626, 0.2263, 0.7301], ["O", 0.7912, 0.6812, 0.6584], ["Si", 0.0428, 0.8625, 0.4098], ["O", 0.1657, 0.117, 0.623], ["O", 0.9184, 0.2355, 0.6201], ["O", 0.1963, 0.9123, 0.3874], ["O", 0.414, 0.933, 0.3404], ["O", 0.0649, 0.5205, 0.6834], ["Si", 0.375, 0.7208, 0.5906], ["O", 0.5537, 0.6483, 0.3906], ["O", 0.5415, 0.367, 0.8027], ["Si", 0.7958, 0.2011, 0.7846], ["O", 0.5428, 0.555, 0.6899], ["O", 0.7979, 0.4722, 0.2061], ["O", 0.1416, 0.9204, 0.7444], ["O", 0.9538, 0.5066, 0.2826], ["O", 0.3075, 0.1284, 0.7955], ["O", 0.2245, 0.9692, 0.2982], ["Si", 0.2024, 0.0895, 0.753], ["O", 0.4421, 0.8824, 0.6089], ["Si", 0.547, 0.5698, 0.4368], ["O", 0.6406, 0.1891, 0.3443], ["O", 0.1515, 0.319, 0.4113], ["O", 0.9437, 0.1469, 0.356], ["O", 0.206, 0.1982, 0.4803], ["Si", 0.5846, 0.6081, 0.2292], ["O", 0.6429, 0.0652, 0.7696], ["O", 0.0626, 0.0395, 0.9007], ["O", 0.5422, 0.3642, 0.3495], ["O", 0.9406, 0.9258, 0.8279], ["O", 0.1561, 0.7072, 0.3356], ["O", 0.5971, 0.1281, 0.5014], ["O", 0.3681, 0.4565, 0.3208], ["Si", 0.7849, 0.4872, 0.5343], ["O", 0.4802, 0.0988, 0.2669], ["Y", 0.4901, 0.7997, 0.3911], ["O", 0.8015, 0.1605, 0.5375], ["O", 0.9565, 0.054, 0.5644], ["O", 0.9635, 0.6087, 0.6244], ["Si", 0.6762, 0.5313, 0.6826], ["O", 0.7685, 0.8818, 0.3233], ["Si", 0.1152, 0.6528, 0.6461], ["Si", 0.2254, 0.8407, 0.7274], ["Y", 0.7529, 0.0763, 0.4626], ["Si", 0.3642, 0.6294, 0.4871], ["O", 0.2846, 0.3195, 0.8394], ["Si", 0.8772, 0.6933, 0.612], ["Si", 0.3304, 0.0962, 0.2635], ["O", 0.4281, 0.2144, 0.8787], ["O", 0.7193, 0.5044, 0.7346], ["Si", 0.1835, 0.5534, 0.7254], ["Si", 0.6423, 0.8469, 0.2881], ["O", 0.7754, 0.4289, 0.3965], ["Si", 0.0048, 0.2908, 0.3876], ["O", 0.6908, 0.5707, 0.4484], ["Si", 0.3669, 0.5739, 0.2872], ["O", 0.9871, 0.8554, 0.6046], ["O", 0.7428, 0.9419, 0.4076], ["O", 0.7693, 0.3358, 0.7881], ["O", 0.3325, 0.6948, 0.4428], ["O", 0.483, 0.7318, 0.3094], ["O", 0.6389, 0.5757, 0.1844], ["O", 0.0408, 0.4944, 0.1973], ["Si", 0.2412, 0.8763, 0.3381], ["Si", 0.8228, 0.5536, 0.4345], ["O", 0.3262, 0.3837, 0.6437], ["O", 0.1942, 0.6909, 0.7512], ["Si", 0.218, 0.23, 0.6633], ["Y", 0.8318, 0.358, 0.6426], ["Si", 0.1977, 0.0497, 0.4889], ["Si", 0.6261, 0.3029, 0.3772], ["O", 0.5955, 0.519, 0.2746], ["O", 0.4149, 0.4086, 0.4377], ["O", 0.2532, 0.4594, 0.4915], ["O", 0.2119, 0.5515, 0.2862], ["O", 0.0852, 0.1433, 0.7657], ["O", 0.7979, 0.6189, 0.5642], ["O", 0.3359, 0.0415, 0.4762], ["O", 0.0391, 0.4291, 0.3571], ["Y", 0.0645, 0.1724, 0.8508], ["Si", 0.647, 0.3606, 0.7654], ["O", 0.6367, 0.9927, 0.2882], ["Si", 0.4121, 0.5444, 0.662], ["O", 0.5231, 0.6513, 0.4811], ["O", 0.3909, 0.9469, 0.7318], ["O", 0.2588, 0.0551, 0.2133], ["O", 0.7127, 0.9803, 0.6058], ["O", 0.0653, 0.9266, 0.4615], ["O", 0.6094, 0.0607, 0.6766], ["O", 0.5334, 0.9879, 0.433], ["O", 0.8863, 0.2185, 0.7361], ["O", 0.8374, 0.3919, 0.565], ["O", 0.8826, 0.1874, 0.8256], ["Si", 0.8571, 0.978, 0.3666], ["O", 0.4162, 0.5681, 0.2352], ["H", 0.7386, 0.5163, 0.1985], ["H", 0.0527, 0.78, 0.2049], ["H", 0.2913, 0.1254, 0.1894], ["H", 0.1332, 0.5192, 0.2081], ["H", 0.8433, 0.8673, 0.8197], ["H", 0.1192, 0.0379, 0.9259], ["H", 0.5134, 0.2129, 0.8842], ["H", 0.9544, 0.9053, 0.86]]}, "definitions": "The barrier for holes is the channel's valence edge less the insulator's, and that for electrons is the insulator's conduction edge less the channel's. By our own rule, the glass's valence edge passes over one filled level for every 20 anions, which in oxides usually puts it 0.2 to 0.7 eV under the highest, and with nitrogen can put it further. Its conduction edge passes over up to as many empty levels that are spread over fewer than ten atoms.", "run_times": ["r²SCAN and HSE06 on the channel in our DFT code, 2 runs (3 to 12 atoms): 22 to 28 s each on 16 vCPUs (AMD EPYC, Intel Xeon).", "melt, quench and vibrations of the glass with PET-MAD, 6 runs (115 atoms): 2,351 to 2,452 s each on 4 vCPUs (AMD EPYC).", "r²SCAN relaxation of the glass in our DFT code, 6 runs (115 atoms): 103 to 440 s each on 16 vCPUs (AMD EPYC).", "levels of the glass in our DFT code, once with HSE06 and twice with dielectric-dependent PBE0, 6 runs (115 atoms): 226 to 365 s each on 16 vCPUs (AMD EPYC).", "melt and quench of the film with PET-MAD, 16 runs (136 atoms): 874 to 1,687 s each on 4 vCPUs (AMD EPYC, Intel Xeon).", "relaxation of the sheet on the film with PET-MAD and D3, 16 runs (172 atoms): 528 to 1,140 s each on 4 vCPUs (AMD EPYC).", "r²SCAN+rVV10 relaxation of the stack in our DFT code, 16 runs (172 atoms): 67 to 149 s each on 16 vCPUs (AMD EPYC, Intel Xeon)."]}